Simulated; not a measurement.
{"formula": "Sr2Pd4SnBi3", "space_group": "P-4m2", "property": "orbital make-up of the electronic states", "method": {"name": "r²SCAN+rVV10, with Löwdin's projections of the states", "program": "our DFT code", "known_error": "In our tests on 61 crystals, our DFT code and VASP agreed within 0.05 eV on a centre and 1 point on a share nine times in ten, but another choice of orbitals often changes a share by 10 to 60% of itself, and typically moves a centre by 0.1 eV, or by 0.3 for an early metal's d and 0.7 for a metal's p."}, "notes": ["Our DFT code projects the states on free atoms' orbitals, made orthogonal by Löwdin's method, and our own script averages over energy, so counts and shares are approximate.", "A shell's centre is the mean energy of the middle 80% of its filled states, over all its element's atoms, and its marks are the means around their 10% and 90% points. Its count includes its share of the bonds, so a formally empty shell has one too.", "Energies are from the Fermi level, and states are counted down to −12 eV, or −17 for Sn 5s, Sn 5p, Bi 6s and Bi 6p. A shell may have gaps between its marks, so its centre is a mean and needn't be a level. Weight in a distant band can pull a mark far out, and the centre too.", "Densities of states are of both spins, and are converged to about 5%, except beside narrow peaks and in dips. Those at the Fermi level are averaged over about 0.1 eV, so beside a steep edge they take in its tail.", "The rest of the states lies in shells that aren't named, such as most elements' outer s, or in no orbital, as between the atoms. Most metals' empty p shells aren't projected on, so their neighbours' counts and shares take in part of that weight.", "The empty d shell of Sr is projected on for the shares, and not for the counts.", "The d shell of Sr is wide enough to take in part of the neighbours' states, so its weight at the Fermi level can be too high.", "These states are calculated without spin–orbit coupling, which would split Bi 6p and Sn 5p."], "structure": {"cell": {"a": 4.731, "c": 10.959}, "sites": [["Sr", "2g", 0, 0.5, 0.2403], ["Pd", "1a", 0, 0, 0], ["Pd", "1b", 0.5, 0.5, 0], ["Pd", "2g", 0, 0.5, 0.626], ["Sn", "1c", 0.5, 0.5, 0.5], ["Bi", "1d", 0, 0, 0.5], ["Bi", "2g", 0, 0.5, 0.8718]], "relaxed_in": "r²SCAN+rVV10", "starting_structure": "a calculated one from the Alexandria database"}, "values": {"filled_shells": {"Pd 4d": {"electrons_per_atom": 9.4, "centre_eV": -3.11, "lower_mark_eV": -4.4, "upper_mark_eV": -1.7}, "Sn 5s": {"electrons_per_atom": 1.6, "centre_eV": -7.33, "lower_mark_eV": -8.7, "upper_mark_eV": -1.7}, "Sn 5p": {"electrons_per_atom": 2.9, "centre_eV": -2.8, "lower_mark_eV": -6.2, "upper_mark_eV": -0.5}, "Bi 6s": {"electrons_per_atom": 1.7, "centre_eV": -11.34, "lower_mark_eV": -12.0, "upper_mark_eV": -5.7}, "Bi 6p": {"electrons_per_atom": 3.7, "centre_eV": -3.1, "lower_mark_eV": -5.0, "upper_mark_eV": -0.5}}, "states_at_the_fermi_level_per_eV_per_atom": 0.49, "mean_states_per_eV_per_atom_in_ranges_from_the_fermi_level": {"−1.5 to 0 eV": 0.57, "−0.3 to 0 eV": 0.52, "0 to 0.3 eV": 0.46, "0 to 1.5 eV": 0.35}, "shares_at_the_fermi_level_percent": {"Bi 6p": 34, "Pd 4d": 26, "Sr 4d": 16, "Sn 5p": 11, "Bi 6s": 3, "Sn 5s": 2, "the rest": 8}, "states_at_the_fermi_level_per_eV_per_atom_of_its_element": {"Sr 4d": 0.41, "Pd 4d": 0.32, "Sn 5s": 0.11, "Sn 5p": 0.53, "Bi 6s": 0.054, "Bi 6p": 0.56}}, "ground_state": {"method": "r²SCAN+rVV10", "program": "our DFT code", "energy_above_hull_meV_per_atom": 39, "magnetic_order": "none"}, "notes_on_the_results": {"notes": ["Within 1.5 eV of the Fermi level the density of states, per eV and atom and averaged over about 0.1 eV, is highest (0.74) at −1.10 eV. Within 1.5 eV of the Fermi level it is lowest (0.27) at the upper end of that range."]}, "run_times": {"this_property": ["Our DFT code, r²SCAN+rVV10 single point with density of states, 2 runs (10 atoms, 256 k-points, 1,176-point k-mesh for the density of states): 36 to 57 s each on 16 vCPUs (AMD EPYC).", "Of these, the runs added for the analysis of the shells (methods run: r²SCAN+rVV10) used 15 vCPU-minutes.", "Of these, the runs added for the analysis of the Fermi level (methods run: r²SCAN+rVV10) used 9.6 vCPU-minutes.", "A calculation may also rest on runs that weren't added for it."]}}